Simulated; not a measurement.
{"material": "Zn(0001) on WB(112) (α-MoB structure)", "family": "metal films on borides", "design": {"metal": "Zn(0001)", "substrate": "WB(112)"}, "interface": "Zn(0001) on WB(112) (α-MoB structure)", "metal_structure": "hcp", "model": "A clean film on a clean face, at 0 K. It is strained to a common cell with at least six of its atoms to a layer, and never to a smaller one or a multiple of that, even where the two lattices match, so it usually meets the face at many different sites. The work of adhesion is the work to part them, or twice the metal's surface energy if that is less. The contact angle follows from it by the Young–Dupré equation.", "method": "r²SCAN+rVV10 with PAW at 450 eV, in the DFT code. The learned potential PET-MAD searched for the face's reconstruction and the film's placing, and DFT relaxed the lowest that it found, with the ceramic's lower half held and the film's outer layers rigid. There is no dipole correction. Each material's crystal and surface energy, and an insulator's band edges, were calculated once beforehand, and aren't among this design's timed runs.", "check_against_measurements": {"summary": "The work of adhesion was compared with published wetting, mostly read at second hand (Samsonov 1973, Passerone 2006 and 2007, and others). Nearly all is of liquid drops, whose works were divided by 0.78, the median ratio of the liquids' measured tensions to the calculated surface energies. On 18 pairs, changes were 1.21 J/m² off, against 1.36 for predicting none. All 18 were calculated to wet fully, though 13 were measured at over 90°, perhaps on oxidised faces. Each value is then twice the metal's surface energy, whatever the substrate. With one disputed pair, Cu on TiB₂, the method is no better than predicting no change. The height is unchecked. Those pairs are all on TiB₂, ZrB₂ and HfB₂, so the other borides are unchecked, as are films of Sb, Bi and compounds.", "properties": {"work of adhesion": {"bar": "missed, with an error in a change of 1.21 J/m² where at most 0.45 was allowed, and 55% of signs right where 80% were needed", "least_change_taken_as_resolved": "1.3 J/m²"}}}, "known_limit": "The work to part is the strained film's, while the metal's surface energy is the unstrained one. The contact angle, the cap on the work of adhesion and any interface energy therefore mix the two, and may be biased where the strain changes the film's area by over 5%, as it does in this cell. The size of that bias wasn't calculated.", "work_of_adhesion_J_per_m2": 1.15, "work_to_part_J_per_m2": 1.9, "work_to_part_before_sides_relax_J_per_m2": 2.71, "work_to_part_by_PET_MAD_J_per_m2": 1.81, "given_back_as_sides_relax_J_per_m2": {"film": 0.45, "ceramic": 0.36}, "contact_angle_degrees": 0, "metal_surface_energy_J_per_m2": 0.58, "ceramic_surface_energy_mean_of_both_faces_J_per_m2": 2.81, "first_layer_above_highest_ceramic_atom_angstrom": 2.03, "first_layer_to_nearest_ceramic_atom": {"Zn–B": {"least_angstrom": 2.1, "mean_angstrom": 2.61, "film_atoms": 14, "film_atoms_near_the_least": 7, "near_means_within_angstrom": 0.35}, "Zn–W": {"least_angstrom": 2.67, "mean_angstrom": 2.84, "film_atoms": 14, "film_atoms_near_the_least": 14, "near_means_within_angstrom": 0.35}}, "in_the_top_angstrom_of_a_cell_of_the_bare_face": "4 B and 4 W", "area_angstrom2": 77.0, "film_principal_strains": [-0.0256, -0.0483], "angle_as_laid_between_film_shortest_in_plane_bond_and_face_shortest_repeat_degrees": 29.4, "k_mesh": [6, 2, 1], "crystals": ["WB is indexed in I41/amd, with a = 3.124 Å, c = 16.869 Å, as DFT relaxed it. It started from the Crystallography Open Database's entry 9008954, which PET-MAD relaxed first."], "structure_relaxed_by_PET_MAD": {"cell_angstrom": [[4.417, 0.0, 0.0], [0.0, 17.438, 0.0], [0.0, 0.0, 28.005]], "elements": ["B", "B", "B", "B", "W", "W", "W", "W", "W", "W", "W", "W", "B", "B", "B", "B", "B", "B", "B", "B", "W", "W", "W", "W", "W", "W", "W", "W", "B", "B", "B", "B", "B", "B", "B", "B", "W", "W", "W", "W", "W", "W", "W", "W", "B", "B", "B", "B", "B", "B", "B", "B", "W", "W", "W", "W", "W", "W", "W", "W", "B", "B", "B", "B", "Zn", "Zn", "Zn", "Zn", "Zn", "Zn", "Zn", "Zn", "Zn", "Zn", "Zn", "Zn", "Zn", "Zn", "Zn", "Zn", "Zn", "Zn", "Zn", "Zn", "Zn", "Zn", "Zn", "Zn", "Zn", "Zn", "Zn", "Zn", "Zn", "Zn", "Zn", "Zn", "Zn", "Zn", "Zn", "Zn", "Zn", "Zn", "Zn", "Zn", "Zn", "Zn", "Zn", "Zn", "Zn", "Zn", "Zn", "Zn", "Zn", "Zn", "Zn", "Zn", "Zn", "Zn", "Zn", "Zn"], "positions_angstrom": [[3.302, 6.413, 5.5], [3.302, 15.132, 5.5], [0.013, 2.053, 5.5], [0.013, 10.772, 5.5], [2.204, 2.634, 5.838], [2.204, 11.353, 5.838], [1.11, 6.994, 5.838], [1.11, 15.713, 5.838], [3.298, 0.02, 6.148], [3.298, 8.739, 6.148], [0.016, 4.379, 6.148], [0.016, 13.098, 6.148], [2.252, 5.002, 5.744], [2.252, 13.721, 5.744], [1.062, 0.642, 5.743], [1.062, 9.361, 5.743], [1.091, 5.796, 7.663], [1.091, 14.515, 7.663], [2.222, 1.437, 7.663], [2.222, 10.156, 7.663], [0.025, 2.096, 7.854], [0.025, 10.815, 7.854], [3.288, 6.456, 7.854], [3.288, 15.174, 7.854], [1.104, 8.185, 8.246], [1.104, 16.904, 8.246], [2.209, 3.826, 8.246], [2.209, 12.545, 8.246], [0.0, 4.491, 8.42], [0.0, 13.21, 8.42], [3.313, 0.132, 8.42], [3.313, 8.85, 8.42], [3.308, 5.233, 9.819], [3.301, 13.954, 9.791], [0.002, 0.874, 9.811], [0.01, 9.588, 9.783], [2.214, 1.555, 9.984], [2.223, 10.275, 9.949], [1.097, 5.915, 9.99], [1.09, 14.632, 9.954], [3.302, 7.639, 10.388], [3.294, 16.346, 10.372], [0.013, 3.274, 10.402], [0.015, 11.995, 10.334], [2.21, 3.949, 10.618], [2.201, 12.664, 10.576], [1.11, 8.315, 10.577], [1.098, 17.014, 10.601], [1.099, 4.683, 12.034], [1.089, 13.416, 12.024], [2.2, 0.297, 11.993], [2.232, 9.09, 12.111], [-0.01, 0.994, 12.086], [0.015, 9.779, 12.018], [3.318, 5.398, 12.107], [3.298, 14.09, 12.046], [1.088, 7.177, 12.511], [1.045, 15.763, 12.516], [2.257, 2.747, 12.558], [2.237, 11.444, 12.475], [0.061, 3.343, 12.677], [0.026, 12.122, 12.553], [3.278, 7.78, 12.687], [3.235, 16.392, 12.632], [3.736, 4.111, 14.729], [6.059, 2.881, 15.535], [3.822, 6.523, 14.639], [5.979, 5.153, 14.252], [4.213, 8.898, 14.564], [6.175, 7.667, 15.429], [4.498, 11.365, 14.484], [6.707, 10.462, 15.265], [4.059, 14.31, 14.8], [6.281, 13.314, 14.328], [4.017, 16.792, 14.654], [6.221, 15.681, 15.394], [3.908, 19.193, 14.758], [6.179, 17.985, 14.205], [4.922, 5.275, 16.86], [7.125, 4.077, 17.724], [4.9, 7.77, 17.792], [7.142, 6.51, 17.566], [4.79, 10.238, 16.947], [7.092, 9.069, 17.628], [4.954, 12.76, 16.772], [7.077, 11.601, 17.811], [4.962, 15.222, 17.788], [7.183, 14.014, 17.173], [4.951, 17.785, 16.902], [7.173, 16.523, 17.751], [4.904, 2.809, 17.833], [7.138, 18.973, 17.708], [4.14, 4.074, 20.135], [6.348, 2.828, 20.135], [4.14, 6.564, 20.135], [6.348, 5.319, 20.135], [4.14, 9.056, 20.135], [6.348, 7.81, 20.135], [4.14, 11.547, 20.135], [6.348, 10.301, 20.135], [4.14, 14.038, 20.135], [6.348, 12.792, 20.135], [4.14, 16.529, 20.135], [6.348, 15.283, 20.135], [4.14, 19.02, 20.135], [6.348, 17.774, 20.135], [4.876, 5.319, 22.505], [7.085, 4.073, 22.505], [4.876, 7.81, 22.505], [7.085, 6.564, 22.505], [4.876, 10.301, 22.505], [7.085, 9.056, 22.505], [4.876, 12.792, 22.505], [7.085, 11.547, 22.505], [4.876, 15.283, 22.505], [7.085, 14.038, 22.505], [4.876, 17.774, 22.505], [7.085, 16.529, 22.505], [4.876, 2.828, 22.505], [7.085, 19.02, 22.505]]}, "structure_relaxed_by_DFT": {"cell_angstrom": [[4.417, 0.0, 0.0], [0.0, 17.438, 0.0], [0.0, 0.0, 28.005]], "elements": ["B", "B", "B", "B", "W", "W", "W", "W", "W", "W", "W", "W", "B", "B", "B", "B", "B", "B", "B", "B", "W", "W", "W", "W", "W", "W", "W", "W", "B", "B", "B", "B", "B", "B", "B", "B", "W", "W", "W", "W", "W", "W", "W", "W", "B", "B", "B", "B", "B", "B", "B", "B", "W", "W", "W", "W", "W", "W", "W", "W", "B", "B", "B", "B", "Zn", "Zn", "Zn", "Zn", "Zn", "Zn", "Zn", "Zn", "Zn", "Zn", "Zn", "Zn", "Zn", "Zn", "Zn", "Zn", "Zn", "Zn", "Zn", "Zn", "Zn", "Zn", "Zn", "Zn", "Zn", "Zn", "Zn", "Zn", "Zn", "Zn", "Zn", "Zn", "Zn", "Zn", "Zn", "Zn", "Zn", "Zn", "Zn", "Zn", "Zn", "Zn", "Zn", "Zn", "Zn", "Zn", "Zn", "Zn", "Zn", "Zn", "Zn", "Zn", "Zn", "Zn", "Zn", "Zn"], "positions_angstrom": [[3.302, 6.413, 5.5], [3.302, 15.132, 5.5], [0.013, 2.053, 5.5], [0.013, 10.772, 5.5], [2.204, 2.634, 5.838], [2.204, 11.353, 5.838], [1.11, 6.994, 5.838], [1.11, 15.713, 5.838], [3.298, 0.02, 6.148], [3.298, 8.739, 6.148], [0.016, 4.379, 6.148], [0.016, 13.098, 6.148], [2.252, 5.002, 5.744], [2.252, 13.721, 5.744], [1.062, 0.642, 5.743], [1.062, 9.361, 5.743], [1.091, 5.796, 7.663], [1.091, 14.515, 7.663], [2.222, 1.437, 7.663], [2.222, 10.156, 7.663], [0.025, 2.096, 7.854], [0.025, 10.815, 7.854], [3.288, 6.456, 7.854], [3.288, 15.174, 7.854], [1.104, 8.185, 8.246], [1.104, 16.904, 8.246], [2.209, 3.826, 8.246], [2.209, 12.545, 8.246], [0.0, 4.491, 8.42], [0.0, 13.21, 8.42], [3.313, 0.132, 8.42], [3.313, 8.85, 8.42], [3.315, 5.234, 9.8], [3.299, 13.96, 9.796], [-0.002, 0.878, 9.795], [0.014, 9.593, 9.792], [2.207, 1.553, 9.966], [2.222, 10.268, 9.945], [1.107, 5.907, 9.968], [1.089, 14.626, 9.946], [3.312, 7.634, 10.391], [3.294, 16.343, 10.373], [0.008, 3.267, 10.401], [0.014, 11.994, 10.34], [2.206, 3.946, 10.593], [2.197, 12.667, 10.551], [1.121, 8.314, 10.562], [1.103, 17.015, 10.569], [1.118, 4.665, 12.026], [1.088, 13.415, 12.085], [2.203, 0.298, 11.97], [2.223, 9.056, 12.114], [-0.006, 0.986, 12.06], [0.005, 9.751, 12.04], [3.336, 5.376, 12.082], [3.29, 14.081, 12.055], [1.085, 7.131, 12.452], [1.023, 15.777, 12.459], [2.275, 2.731, 12.52], [2.227, 11.441, 12.422], [0.071, 3.315, 12.715], [0.018, 12.09, 12.555], [3.282, 7.747, 12.732], [3.226, 16.375, 12.681], [3.82, 4.102, 14.746], [6.101, 2.883, 15.427], [3.994, 6.507, 14.689], [6.096, 5.188, 14.27], [4.174, 8.916, 14.68], [6.308, 7.724, 15.221], [4.289, 11.416, 14.538], [6.466, 10.27, 15.038], [4.22, 14.248, 14.715], [6.468, 13.049, 14.547], [4.115, 16.754, 14.714], [6.379, 15.539, 15.123], [3.944, 19.173, 14.742], [6.24, 17.966, 14.179], [4.976, 5.272, 16.906], [7.152, 4.091, 17.619], [4.947, 7.768, 17.602], [7.179, 6.526, 17.489], [4.91, 10.313, 17.233], [7.154, 9.069, 17.486], [4.952, 12.783, 16.76], [7.138, 11.604, 17.653], [4.978, 15.272, 17.63], [7.185, 14.039, 17.236], [4.978, 17.817, 16.945], [7.194, 16.548, 17.535], [4.915, 2.822, 17.709], [7.15, 18.992, 17.631], [4.186, 4.075, 19.983], [6.395, 2.829, 19.983], [4.186, 6.566, 19.983], [6.395, 5.32, 19.983], [4.186, 9.057, 19.983], [6.395, 7.812, 19.983], [4.186, 11.548, 19.983], [6.395, 10.303, 19.983], [4.186, 14.039, 19.983], [6.395, 12.794, 19.983], [4.186, 16.53, 19.983], [6.395, 15.285, 19.983], [4.186, 19.022, 19.983], [6.395, 17.776, 19.983], [4.922, 5.32, 22.354], [7.131, 4.075, 22.354], [4.922, 7.812, 22.354], [7.131, 6.566, 22.354], [4.922, 10.303, 22.354], [7.131, 9.057, 22.354], [4.922, 12.794, 22.354], [7.131, 11.548, 22.354], [4.922, 15.285, 22.354], [7.131, 14.039, 22.354], [4.922, 17.776, 22.354], [7.131, 16.53, 22.354], [4.922, 2.829, 22.354], [7.131, 19.021, 22.354]]}, "work_of_adhesion_is_capped": "The calculated work to part is larger than the metal's own work of cohesion, so the work of adhesion is the latter. The work to part is the interface's, and a margin of under about 0.1 J/m² doesn't settle which would break first.", "run_times": ["search of a film's placings with PET-MAD (120 atoms): 274 s on 16 vCPUs (AMD EPYC).", "r²SCAN+rVV10 relaxation of a slab, 5 runs (56 to 120 atoms): 80 to 1,042 s each on 16 vCPUs (AMD EPYC, Intel Xeon)."]}